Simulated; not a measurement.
{"formula": "Mo3Ir", "space_group": "Pm-3n", "property": "surface energy and work function", "of": {"face": "(1 1 1)", "termination": "half a plane of Ir, with 3 Mo at 0.72 Å beneath it as cut"}, "method": {"name": "r²SCAN on a slab", "program": "dft", "known_error": "In our r²SCAN tests, work functions were 0.2 eV too low on average and up to 0.7 (37 faces of 16 crystals), and five elements' mean surface energies within 21% of measurement; compounds' are untested."}, "notes": ["The surface stress is rough: in our test on one face of a metal, it went from 0.8 to 1.9 N/m with the mesh and the thickness.", "The cut leaves half of one plane on each side, and a face that ends in a whole plane can have very different values.", "The cut breaks 35.1 Mo–Mo (2.48 to 3.04 Å) and 28.1 Mo–Ir (2.78 Å) bonds per nm², for the two new faces together.", "The slab is bare and stoichiometric. A learned potential (PET-OMat) chose its cut and starting positions, from which r²SCAN relaxed it. A reconstruction may have been missed, and no other thickness was tried.", "The values leave out spin–orbit coupling."], "structure": {"cell": {"a": 4.967}, "sites": [["Mo", "6c", 0.25, 0, 0.5], ["Ir", "2a", 0, 0, 0]], "relaxed_in": "r²SCAN", "starting_structure": "a calculated one from the Materials Project", "slab": {"atoms": 64, "thickness_A": 11.5, "surface_cell": {"a": 7.02, "b": 12.17, "gamma": 90.0}}}, "values": {"surface_energy_J_per_m2": 3.05, "work_function_eV": 4.27, "tensile_surface_stress_averaged_over_directions_N_per_m": 1.3, "outer_atoms_move_out_from_slab_middle_A": {"Ir": -0.28}}, "ground_state": {"method": "r²SCAN", "program": "dft", "energy_above_hull_meV_per_atom": 75, "magnetic_order": "none"}, "notes_on_the_results": {"notes": ["Another cut of this face gives 3.09 J/m², as the mean of its two sides."]}, "run_times": {"this_property": ["The learned potential PET-OMat, first guess at the structure, which DFT may not use (8 atoms): 9 s on 4 vCPUs (AMD EPYC).", "The learned potential PET-OMat, screening and relaxations of candidate slabs, 3 runs (at most 112 atoms): from 48 s (1 face) to 99 s (8 faces) on 16 vCPUs, summing to 3.3 min.", "r²SCAN relaxation in a fixed cell, 6 runs (cell with vacuum): from 2.5 min (24 atoms, 48 k-points, 6 steps) to 23 min (64 atoms, 18 k-points, 17 steps) on 16 vCPUs (AMD EPYC), summing to 49 min.", "r²SCAN single point, 8 runs: from 22 s (16 atoms, 836 k-points) to 10 min (64 atoms, 40 k-points, cell with vacuum) on 16 vCPUs (AMD EPYC), summing to 16 min.", "r²SCAN single point, 4 runs: from 24 s (8 atoms, 1,694 k-points) to 94 s (16 atoms, 896 k-points) on 4 vCPUs, summing to 4.0 min.", "Together these used 18 vCPU-hours.", "These runs were for 6 cuts of its faces together."]}}